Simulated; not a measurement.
{"formula": "RbH2PO4", "space_group": "Fdd2", "property": "second-order optical susceptibility", "method": {"name": "r²SCAN perturbation theory to third order, for the electrons at low frequency with the ions held", "program": "The DFT code, with our own scripts for the figures over directions", "known_error": "In our tests on 17 crystals with gaps over 1.5 eV in r²SCAN, a main entry was typically 15% from the one measured with infrared light and at worst 3 times it, in NaNO₂, and small entries were far rougher."}, "notes": ["The response has local fields but no excitons, and keeps r²SCAN's own gap, which is about 6.0 eV on its k-mesh, though a mesh can miss the band edges.", "d is half of χ⁽²⁾, in Voigt's notation with x, y and z along a, b and c. Symmetry, and Kleinman's at low frequency, gives the entries that aren't listed, and all change sign in the inverted crystal.", "A powder's d is Kurtz and Perry's root mean square over orientations, which ignores phase matching. The largest d is a size, without its sign.", "Miller's ratio is the powder's d over the cube of the mean linear susceptibility.", "The groups that contain hydrogen are held in one orientation here. In a real crystal such groups often turn or are disordered, which can average their share of the effect away.", "The remaining notes are on the crystal's structure and ground state.", "The gap in r²SCAN is typically 20 to 30% too narrow, by our tests."], "structure": {"cell": {"a": 10.739, "b": 10.878, "c": 7.285}, "sites": [["Rb", "8a", 0, 0, 0], ["H", "16b", 0.0708, 0.2095, 0.6346], ["P", "8a", 0, 0, 0.5187], ["O", "16b", 0.0289, 0.3856, 0.1287], ["O", "16b", 0.1138, 0.0288, 0.3873]], "relaxed_in": "r²SCAN", "starting_structure": "a calculated one from the Materials Project"}, "values": {"powder_d_pm_per_V": 0.39, "largest_d_with_pump_and_harmonic_polarised_alike_pm_per_V": 0.65, "light_polarised_for_that_d": "at θ = 54° from z and φ = 0° from x", "d_pm_per_V": {"d31": -0.55, "d32": 0.32, "d33": -0.07}, "refractive_indices_for_light_polarised": {"along a": 1.498, "along b": 1.511, "along c": 1.478}, "miller_ratio_pm_per_V": 0.204}, "measured": ["Measured on RbH2PO4 (I-42d): refractive index 1.51 (single crystal, at 532 nm, in the basal plane, 293 K).", "Measured on RbH2PO4 (I-42d): refractive index 1.47 (at 1064.2 nm, along c, 298 K).", "Measured on RbH2PO4 (I-42d): refractive index 1.5067 (at 600 nm, in the basal plane).", "Measured on RbH2PO4 (I-42d): refractive index 1.48 (single crystal, at 532 nm, along c, 293 K).", "Measured on RbH2PO4 (I-42d): refractive index 1.5 (at 600 nm, in the basal plane, 298 K).", "Measured on RbH2PO4 (I-42d): refractive index 1.5106 (at 300 nm, along c)."], "ground_state": {"method": "r²SCAN", "program": "dft", "energy_above_hull_meV_per_atom": 0, "magnetic_order": "none"}, "run_times": {"this_property": ["r²SCAN DFPT Raman tensors and χ⁽²⁾ with their ground state (16 atoms, 3×3×3 k-mesh, further k-points of its own for the field's response): 20 s on 16 vCPUs (AMD EPYC)."]}}